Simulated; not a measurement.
{"formula": "BaPtAuBiSb", "space_group": "P2_1/m", "property": "electric field gradients and quadrupole couplings", "method": {"name": "r²SCAN+rVV10", "program": "dft", "known_error": "These runs use's own PAW data, which differ from the ground state's."}, "notes": ["Spin–orbit coupling is left out, which can move the gradients at and beside Pt, Au, Bi and Sb. In our tests it moved some heavy elements' by next to nothing, and Bi's in Bi₂Se₃ by over half.", "We haven't compared a gradient at Pt with measurement, so the known error doesn't cover it."], "caution": "Some of these results are doubtful; see the notes after them.", "structure": {"cell": {"a": 4.904, "b": 4.895, "c": 10.82, "beta": 90.17}, "sites": [["Ba", "2e", 0.2486, 0.25, 0.2392], ["Pt", "2e", 0.2503, 0.25, 0.6263], ["Au", "2e", 0.7579, 0.25, -0.0002], ["Bi", "2e", 0.7498, 0.25, 0.5003], ["Sb", "2e", 0.2567, 0.25, 0.8673]], "relaxed_in": "r²SCAN+rVV10", "starting_structure": "a calculated one from the Open Quantum Materials Database"}, "values": {"sites": {"Ba": {"Vzz_1e21_V_per_m2": 2.69, "asymmetry": 0.02, "isotope": "137Ba", "quadrupole_coupling_size_MHz": 15.3, "highest_NQR_line_MHz": 7.67}, "Pt": {"Vzz_1e21_V_per_m2": -10.2, "asymmetry": 0.01}, "Au": {"Vzz_1e21_V_per_m2": -6.71, "asymmetry": 0.01, "isotope": "197Au", "quadrupole_coupling_size_MHz": 88.7, "highest_NQR_line_MHz": 44.4}, "Bi": {"Vzz_1e21_V_per_m2": -30.6, "asymmetry": 0.0, "Vzz_axis": "along c", "isotope": "209Bi", "quadrupole_coupling_size_MHz": 313, "highest_NQR_line_MHz": 52.1}, "Sb": {"Vzz_1e21_V_per_m2": -3.43, "asymmetry": 0.02, "isotope": "121Sb", "quadrupole_coupling_size_MHz": 45.0, "highest_NQR_line_MHz": 13.5}}}, "ground_state": {"method": "r²SCAN+rVV10", "program": "dft", "energy_above_hull_meV_per_atom": 8, "magnetic_order": "none"}, "notes_on_the_results": {"notes": ["The gradients are for atoms at rest. Vzz is the tensor's principal value of largest size. A coupling is the size of eQVzz/h, for the isotope's tabulated quadrupole moment Q (Stone, IAEA, INDC(NDS)-0833, 2021, and for Bi arXiv:2503.19488).", "By Löwdin's projections in the DFT code, Bi's p orbital along the axis of Vzz holds 1.18 electrons, and the two across it 1.02 each on average. These counts move charge from anions to cations, so they compare only between sites with like neighbours, and to about 0.03 electron. In our tests an imbalance of under 0.2 electron followed the gradient poorly.", "The gradient at Pt is what is left of large parts that cancel.", "The gradient at Au is less sure than the known error says. Those of linear gold(I) were 11 to 38% too small, and those of square-planar gold(III) up to 1.9 mm/s off, most of all where the measured one is near zero.", "At Ba, Pt, Au and Sb, a coarser mesh of k-points may change the gradient by up to a quarter, or by 0.04 × 10²¹ V/m² where it is small.", "The remaining notes are on the crystal's structure and ground state.", "The crystal's structure is within 0.1 Å of space group P4/nmm."]}, "run_times": {"this_property": ["r²SCAN+rVV10 single point with electric field gradients (10 atoms, 1,560 k-points): 1.9 min on 16 vCPUs (Intel Xeon).", "r²SCAN+rVV10 single point with electric field gradients on a coarser k-mesh as a check (10 atoms, 726 k-points): 1.9 min on 4 vCPUs (Intel Xeon).", "r²SCAN+rVV10 single point (10 atoms, 360 k-points): 24 s on 16 vCPUs (AMD EPYC).", "Together these used 44 vCPU-minutes."]}}